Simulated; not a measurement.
{"formula": "Tb6IrBr10", "space_group": "P-1", "property": "orbital make-up of the electronic states", "method": {"name": "r²SCAN+rVV10, with Löwdin's projections of the states", "program": "our DFT code", "known_error": "In our tests on 61 crystals, our DFT code and VASP agreed within 0.05 eV on a centre and 1 point on a share nine times in ten, but another choice of orbitals often changes a share by 10 to 60% of itself, and typically moves a centre by 0.1 eV, or by 0.3 for an early metal's d and 0.7 for a metal's p."}, "notes": ["Our DFT code projects the states on free atoms' orbitals, made orthogonal by Löwdin's method, and our own script averages over energy, so counts and shares are approximate.", "A shell's centre is the mean energy of the middle 80% of its filled states, over all its element's atoms, and its marks are the means around their 10% and 90% points. Its count includes its share of the bonds, so a formally empty shell has one too.", "Energies are from the valence-band top, and states are counted down to −12 eV, or −17 for Tb 5d and Br 4p. A shell may have gaps between its marks, so its centre is a mean and needn't be a level. Weight in a distant band can pull a mark far out, and the centre too.", "The shares of the highest filled and the lowest empty state are means over any states that are degenerate with them. Those within 0.3 eV can differ, since a flatter band nearby can outweigh that state.", "The rest of the states lies in shells that aren't named, such as most elements' outer s, or in no orbital, as between the atoms. Most metals' empty p shells aren't projected on, so their neighbours' counts and shares take in part of that weight.", "The d shell of Tb is wide enough to take in part of the neighbours' states, so its weight in the filled states can be too high.", "These states are calculated without spin–orbit coupling, which would split Br 4p and Ir 5d.", "The remaining notes are on the crystal's structure and ground state.", "Tb is calculated as trivalent, with its 4f electrons held in the core, so their moment and levels are left out. Its PAW file is pslibrary's, regenerated with an added f projector that was set by agreement with VASP.", "The ground state's values with spin–orbit coupling are our DFT code's without it, plus the changes that VASP finds in r²SCAN, since our DFT code can't add it with our PAW files that hold 4f electrons in the core.", "r²SCAN+rVV10 can choose the wrong magnetic order, or give one to a crystal that really has none."], "caution": "The crystal's structure or ground state is in some doubt; see the notes after the results.", "values": {"filled_shells": {"Tb 5d": {"electrons_per_atom": 1.9, "centre_eV": -3.41, "lower_mark_eV": -6.1, "upper_mark_eV": -0.3}, "Ir 5d": {"electrons_per_atom": 7.8, "centre_eV": -3.15, "lower_mark_eV": -3.6, "upper_mark_eV": -2.9}, "Br 4p": {"electrons_per_atom": 5.4, "centre_eV": -5.18, "lower_mark_eV": -6.3, "upper_mark_eV": -4.1}}, "shares_within_0.3_eV_of_the_valence_band_top_percent": {"Tb 5d": 73, "Br 4p": 8, "the rest": 19}, "shares_within_0.3_eV_of_the_conduction_band_bottom_percent": {"Tb 5d": 73, "Br 4p": 8, "the rest": 18}, "shares_of_the_highest_filled_state_percent": {"Tb 5d": 71, "Br 4p": 9, "the rest": 19}, "shares_of_the_lowest_empty_state_percent": {"Tb 5d": 73, "Br 4p": 8, "the rest": 19}, "other_spins_edge_below_the_valence_band_top_eV": 0.07, "other_spins_edge_above_the_conduction_band_bottom_eV": 0.83, "top_and_bottom_have_opposite_spins": false}, "structure": {"cell": {"a": 7.26, "b": 9.02, "c": 9.124, "alpha": 108.94, "beta": 97.29, "gamma": 106.22}, "sites": [["Tb", "2i", 0.0259, 0.7, 0.9069], ["Tb", "2i", 0.1251, 0.0439, 0.7456], ["Tb", "2i", 0.3753, 0.144, 0.1849], ["Ir", "1a", 0, 0, 0], ["Br", "2i", 0.0902, 0.3714, 0.8217], ["Br", "2i", 0.1968, 0.7292, 0.6386], ["Br", "2i", 0.2676, 0.088, 0.4637], ["Br", "2i", 0.3681, 0.4695, 0.2784], ["Br", "2i", 0.4483, 0.8172, 0.0871]], "relaxed_in": "r²SCAN+rVV10", "starting_structure": "a calculated one from the Materials Project"}, "ground_state": {"method": "r²SCAN+rVV10", "program": "our DFT code", "energy_above_hull_meV_per_atom": 0, "magnetic_order_without_4f_moments": "ferromagnetic", "kind_of_order_is_decided_in_this_method": false}, "notes_on_the_results": {"notes": ["The remaining notes are on the crystal's structure and ground state.", "The magnetic order is undecided, since no order with opposed spins was tried.", "The ground state's band edges weren't searched for again with spin–orbit coupling, so its gap with that may be too wide.", "In r²SCAN+rVV10, a gap as narrow as this crystal's is often half the real one, or less."]}, "run_times": {"this_property": ["Our DFT code, r²SCAN+rVV10 single point with density of states (17 atoms, 80 k-points, 392-point k-mesh for the density of states, spin-polarised): 3.9 min on 16 vCPUs (AMD EPYC)."]}}